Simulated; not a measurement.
{"formula": "Cs2Nd2PaS6", "space_group": "C2/m", "property": "band gap", "method": {"name": "HSE06, without phonons or spin–orbit coupling", "program": "our DFT code", "known_error": "We have no test on such magnets, and in our tests on four magnetic dioxides of actinides HSE06 missed the measured gap by 0.3 eV on average."}, "notes": ["Real 4f levels can lie within the gap, and absorb light below it.", "Spin–orbit coupling, which is left out, splits a partly filled f shell, and may change this gap markedly.", "Coordinates of k are in the reciprocal axes of the conventional cell.", "The remaining notes are on the crystal's structure and ground state.", "Few compounds of Pa have been made, so a missing competing phase is likelier than usual.", "Nd is calculated as trivalent, with its 4f electrons held in the core, so their moment and levels are left out. Its PAW file is pslibrary's, regenerated with an added f projector that was set by agreement with VASP.", "A partly filled 5f shell has several states in r²SCAN, and a calculation can end in one that is up to 0.1 eV per atom above the lowest, with another gap and another ranking of the magnetic orders.", "r²SCAN puts the filled 5f levels of protactinium too high and the empty ones too low, so the real gap may be much wider than r²SCAN's.", "The ground state's values with spin–orbit coupling are our DFT code's without it, plus the changes that VASP finds in r²SCAN, since our DFT code can't add it with our PAW files that hold 4f electrons in the core.", "r²SCAN+rVV10 can choose the wrong magnetic order, or give one to a crystal that really has none."], "caution": "The crystal's structure or ground state is in some doubt; see the notes after the results.", "values": {"band_gap_eV": 1.83, "gap_type": "direct", "valence_top_at": "zone-boundary point k = (0, 1, 0)", "conduction_bottom_at": "zone-boundary point k = (0, 1, 0)", "least_direct_gap_eV": 1.83, "band_gap_with_spin_orbit_eV": null}, "structure": {"cell": {"a": 7.18, "b": 12.393, "c": 8.524, "beta": 106.64}, "sites": [["Cs", "4g", 0, 0.1697, 0], ["Nd", "4h", 0, 0.3339, 0.5], ["Pa", "2c", 0, 0, 0.5], ["S", "4i", 0.2583, 0, 0.3176], ["S", "8j", 0.2224, 0.1617, 0.6823]], "relaxed_in": "r²SCAN+rVV10", "starting_structure": "a calculated one from the Alexandria database"}, "ground_state": {"method": "r²SCAN+rVV10", "program": "our DFT code", "energy_above_hull_meV_per_atom": 19, "band_gap_eV": 0.54, "band_gap_with_spin_orbit_eV": 0.47, "magnetic_order_without_4f_moments": "ferromagnetic", "kind_of_order_is_decided_in_this_method": false}, "notes_on_the_results": {"notes": ["Both edges belong to the majority spin.", "The valence bands are as high at Γ, to within 0.01 eV.", "HSE06 with spin–orbit coupling isn't set up here for magnets. The change that the coupling makes in VASP's r²SCAN would leave a gap of 1.76 eV, but what it does to this partly filled shell there needn't hold in HSE06.", "The remaining notes are on the crystal's structure and ground state.", "The ground state's moments on protactinium are the spins alone, without the orbital moments that spin–orbit coupling brings. The real moments on protactinium, and their order, may be quite different, or they may vanish.", "The magnetic order is undecided, since the lowest states are too close to rank with confidence.", "The ground state's band edges weren't searched for again with spin–orbit coupling, so its gap with that may be too wide."]}, "run_times": {"this_property": ["Our DFT code, HSE06 single point with band energies, 2 runs (11 atoms, 3×3×3 k-mesh, bands at 6 k-points, spin-polarised): 3.1 to 6.8 min each on 16 vCPUs.", "Our DFT code, PBEsol+U single point, 2 runs (11 atoms, 8 k-points, spin-polarised): 16 to 35 s each on 4 vCPUs (Intel Xeon).", "Our DFT code, PBEsol+U search for the lowest filling of the orbitals (11 atoms, 8 k-points, spin-polarised, light settings): 35 s on 4 vCPUs (Intel Xeon).", "Together these used 2.7 vCPU-hours."]}}